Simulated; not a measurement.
{"property": "capture of carriers at a defect's level", "host": "Hf₀.₅Zr₀.₅O₂ in hafnia's polar orthorhombic form, with Hf and Zr in alternate (001) planes", "formula": "HfZrO4", "space_group": "Pc", "defect": "N on a site of O next to Y on a site of Zr", "symbol": "N_O–Y_Zr", "level": "(+2/+1)", "lies_on": "site 2 of O's 4 kinds (2 Hf and 1 Zr at a mean 2.11 Å in the crystal)", "series": ["Capture at the levels of N_O–Y_Zr in Hf₀.₅Zr₀.₅O₂ in hafnia's polar orthorhombic form, with Hf and Zr in alternate (001) planes", "Capture at the (+2/+1) level of N_O in Hf₀.₅Zr₀.₅O₂ in hafnia's polar orthorhombic form, with Hf and Zr in alternate (001) planes, alone and with a neighbouring defect", "Capture at the (+2/+1) level of Y_Zr in Hf₀.₅Zr₀.₅O₂ in hafnia's polar orthorhombic form, with Hf and Zr in alternate (001) planes, alone and with a neighbouring defect"], "method": "Every value is calculated by DFT, and not measured, in our plane-wave PAW DFT code. Each is under its method's name: the screened hybrid HSE06; DD-r²SCAN, which is r²SCAN with a share of 1/ε∞ = 0.205 of unscreened exact exchange; the middle-range hybrid HISS; or plain r²SCAN, whose gap is too narrow. The cell has 144 sites, on r²SCAN's lattice, with one mean-value k-point and smooth cutoffs centred on 510 eV (HSE06 and HISS) and 540 eV (DD-r²SCAN and r²SCAN). Each charge's start came from a search of many sites, shapes and spins in r²SCAN and HSE06, on an earlier build. HSE06 relaxed those starts. To find two states that a downhill path joins, one charge's structure is then given the other charge and relaxed. Each method relaxed both states at those spins, and followed each along the line through the minima, with closed shells kept unpolarised. Lower electronic states were searched for at both minima's structures, and not at the other points. The points take a looser SCF tolerance than the default, which moved a test's energy by under 0.2 meV. Where the carrier leaves its orbital on the defect, the difference of the two curves is extended as a straight line. Levels have Kumagai and Oba's correction (Phys. Rev. B 89, 195205), and count from that method's own band edges. The ions beyond the cell are added, as a second vibration that a point charge displaces, to the relaxation energies, Huang–Rhys factors, light, barriers and cross-sections. Cross-sections follow Alkauskas, Yan and Van de Walle (Phys. Rev. B 90, 075202), on each method's anharmonic curves. All take HSE06's electron–phonon coupling with the bands within 26 meV of the edge, uncorrected for the cell's charge, and a point charge's Sommerfeld factor at HSE06's harmonic mean mass. That analysis is by our own code. There is no spin–orbit coupling, dispersion term, vibrational entropy or narrowing of the gap by vibrations.", "lab_check": {"result": "This kind missed most of the marks that were set before it was compared with measurements. Only its levels passed. The figures are HSE06's, mostly for Si, Ge and GaN, and no gate oxide or silicon nitride was checked.", "levels": "Passed in HSE06 and DD-r²SCAN, and missed in the other two. 55 of 57 were found, and missed by 0.13 eV on average (10% of the gap), and by up to 0.67. DD-r²SCAN's missed by 0.13, HISS's by 0.18 and r²SCAN's by 0.28. Differences within a host missed by 0.14 eV, which is 90% of their mean size, though those over 0.2 eV had the right sign in 93% of pairs. The only three in oxides (Ga₂O₃ and ZnO) were all about 0.4 eV too shallow (34 to 71% of their depth). HSE06's gaps of GaN and AlN are 8% too narrow, and the other hybrids' 5 to 16% too wide. Oxides' gaps may be further off.", "relaxation_energies": "Missed. 20 were too large by 0.17 eV on average (53% of the measured mean), as an offset and not a factor, and the other hybrids' were larger still. In GaN about 0.07 eV of that comes from how the measured ones are defined. Changes within a host were good to 28%, and those over 0.1 eV had the right sign in 96% of pairs. Ten phonon energies were 37% too low, largely as they leave out the ions beyond the cell.", "light": "Missed. All 16 energies were too low, by 0.45 eV on average (17%; DD-r²SCAN's missed by 12% and HISS's by 11%) and by up to 1.3 in ZnO, though changes over 0.2 eV within a host all had the right sign. Ten widths in GaN were within 11% on average, but their order was unreliable.", "cross_sections": "Missed badly. 30 of 44 got a value. The 16 that release under three times their relaxation energy were off by a median factor of 10, and by up to 10⁵. The other 14 were off by a median factor of about 6,000, and by up to 10¹⁰ or more, nearly all too low, as were all 7 at attractive centres.", "barriers": "Missed. The cross-sections' own had a value for only 11, which missed by 0.02 eV on average, or as much as their size. Of the 16 classical barriers on the curves, 8 were under 0.1 eV, and the rest were 0.12 to 2.3 eV. So a high barrier or a small cross-section here doesn't show that the real capture is slow."}, "known_error": "A random sample, of 69 levels of 25 defects, was repeated in HSE06 in a cell about twice as large, at one k-point. In gaps over 2 eV the levels moved by 0.3% of the gap on average, the relaxation energies by 1.5% of their mean and the barriers by 5% of theirs. In narrower gaps those were 1.3%, 7% and 27%, the last mostly in a few cases. Cross-sections typically moved under twofold, but at worst by over 10⁵ (in Ge). By the later, fuller set of those repeats, about one in nine distances between the minima, and one in seven Huang–Rhys factors, moved by 10% or more. Searching 26 crossings in all coordinates changed their barriers by about 20% of their mean, and lowered 5 by over 0.1 eV. In a small cell, VASP's HSE06 repeated 172 sums of the two relaxation energies to 0.3% of their mean in the wider gaps, and to 0.5% in the narrower. In one more it ended in another electronic state, and was 55% higher. A barrier that rests on an extended curve is rough. Searching 61 defects again, with three times the random moves, found a lower state at 7 of their 183 stable charges (4%).", "definitions": "Q is the mass-weighted distance along the straight line from the higher charge's minimum (x = 0) to the lower's (x = 1). A charge's relaxation energy is its energy at the other's structure above its own minimum. Its phonon energy is from the cell's curvature along Q about that minimum, and its Huang–Rhys factor counts the phonons in its relaxation. A barrier on the curves is the least classical energy at which the two states meet, with the carrier at its band's edge. Tunnelling or a crossing off the line can make a real activation energy far lower, and a repulsive centre's field adds to it. Marcus's is (released − λ)²/4λ, for the mean relaxation energy λ, where the two are within twofold. A capture is inverted if it releases more than the final charge's relaxation energy. Light's energies are vertical ones, between the level and that band's edge. They're given where they lie in the gap and both charges keep the carrier on the defect, and don't show that it glows. A width is at half height, for a Gaussian. It takes one vibration along the line for all those in the cell, and so is narrower than they would give wherever soft and stiff ones both take part. A cross-section is for direct capture by many phonons alone, into one final structure, and is the coefficient over √(3kT/m), with the density-of-states mass. It leaves out capture through excited or hydrogen-like states, other vibrations, Auger capture and light, so a real one can be far larger. The carrier is taken to be in its band, though many oxides trap holes by themselves. A host's atom between the sites, with an empty site beside it, has sometimes just swung aside by about 1 Å, with its bonds whole. A small v is a vacancy.", "notes_with_values_in_HSE06_unless_they_name_another_method": ["In this host HSE06 traps a hole with no defect, about 0.35 eV from its band's edge. So a defect binds one only by as much as its level is deeper than that.", "Some of these results are doubtful; see the notes after them."], "band_gap_eV": {"HSE06": 5.62, "DD-r²SCAN": 6.33, "HISS": 6.49, "r²SCAN": 4.47}, "level_above_valence_band_eV": {"HSE06": 1.81, "DD-r²SCAN": 1.97, "HISS": 2.28, "r²SCAN": 0.88}, "distance_between_the_minima_u½Å": {"HSE06": 5.51, "DD-r²SCAN": 5.44, "HISS": 5.5, "r²SCAN": 5.4}, "longest_move_of_an_atom_Å": {"HSE06": 0.74, "DD-r²SCAN": 0.74, "HISS": 0.75, "r²SCAN": 0.72}, "part_of_each_relaxation_energy_from_ions_beyond_the_cell_eV": 0.29, "states": [{"charge": 2, "net_spin_μB": 0, "structure_in_HSE06": "One N lies between the sites, with 2 O at 1.44 to 1.45 Å and 2 Hf at 2.10 to 2.27 Å. One Y lies on a 7-fold site of Zr, with 7 O at 2.14 to 2.99 Å. A 3-fold site of O is empty, 1.18 Å from the N and 2.28 Å from the Y. Those two atoms are 3.39 Å apart.", "relaxation_energy_eV": {"HSE06": 2.36, "DD-r²SCAN": 2.38, "HISS": 2.7, "r²SCAN": 1.71}, "phonon_energy_meV": {"HSE06": 71, "DD-r²SCAN": 70, "HISS": 77, "r²SCAN": 64}, "Huang_Rhys_factor": {"HSE06": 33.0, "DD-r²SCAN": 33.0, "HISS": 35.0, "r²SCAN": 26.0}}, {"charge": 1, "net_spin_μB": 1, "structure_in_HSE06": "One N lies 0.57 Å from a 3-fold site of O, with 1 O at 1.35 Å, 2 Hf at 2.16 to 2.22 Å and 1 Y at 2.62 Å. One Y lies on a 7-fold site of Zr, with 7 O at 2.15 to 3.02 Å and 1 N at 2.62 Å. Those two atoms are 2.62 Å apart. Of the host's other atoms, these have drawn apart: Hf–O from 2.14 to 3.10 Å.", "relaxation_is_a_rough_one_from_an_extended_curve_in": "HSE06 and r²SCAN", "relaxation_energy_eV": {"HSE06": 4.01, "DD-r²SCAN": 3.9, "HISS": 4.03, "r²SCAN": 3.78}, "phonon_energy_meV": {"HSE06": 32, "DD-r²SCAN": 33, "HISS": 34, "r²SCAN": 31}, "Huang_Rhys_factor": {"HSE06": 120.0, "DD-r²SCAN": 110.0, "HISS": 110.0, "r²SCAN": 120.0}}], "electron_capture": {"reaction": "N_O–Y_Zr(+2) + e⁻ → N_O–Y_Zr(+1)", "centre": "attractive", "energy_released_eV": {"HSE06": 3.81, "DD-r²SCAN": 4.37, "HISS": 4.22, "r²SCAN": 3.59}, "barrier_rests_on_an_extended_curve_in": "HSE06, DD-r²SCAN, HISS and r²SCAN", "barrier_on_the_curves_eV": {"HSE06": 0.01, "DD-r²SCAN": "0.0 to 0.1, by where the extension begins", "HISS": 0.02, "r²SCAN": 0.01}, "Marcus's_barrier_eV": {"HSE06": 0.03, "DD-r²SCAN": 0.12, "HISS": 0.05}, "emitted_light_eV": {"DD-r²SCAN": 0.47, "HISS": 0.19}, "doubts_on_the_cross_section": "A value over 2.4e-14 cm² passes what s-wave scattering allows at 300 K, so it only shows that the capture is very fast.", "direct_multiphonon_cross_section_at_300_K_cm²": {"HSE06": 1.8e-13, "HISS": 1.3e-13, "r²SCAN": 1.7e-13}, "its_range_among_the_hybrids_in_decades": 0.1, "in_HSE06": {"coupling_eV_per_u½Å": 0.013, "coupling_taken_at": "N_O–Y_Zr(+1)", "Sommerfeld_factor_at_300_K": 18.0, "coefficient_at_300_K_cm³_per_s": 1.5e-06, "cross_section_cm²": {"150 K": 3.8e-13, "450 K": 1.1e-13}, "its_activation_energy_near_300_K_eV": -0.03}}, "hole_capture": {"reaction": "N_O–Y_Zr(+1) + h⁺ → N_O–Y_Zr(+2)", "centre": "repulsive", "energy_released_eV": {"HSE06": 1.81, "DD-r²SCAN": 1.97, "HISS": 2.28, "r²SCAN": 0.88}, "barrier_on_the_curves_eV": {"DD-r²SCAN": 0.07, "HISS": 0.07}, "Marcus's_barrier_eV": {"HSE06": 0.15, "DD-r²SCAN": 0.11, "HISS": 0.09}, "absorbed_light_that_frees_the_carrier_eV": {"DD-r²SCAN": 5.87, "HISS": 6.31}, "no_cross_section": "No usable electron–phonon coupling was obtained."}, "agreement_between_methods": {"the_level_lies": {"in the gap's lower half": "HSE06, DD-r²SCAN, HISS and r²SCAN"}, "the_lower_barrier_on_the_curves_is": {"the electron's": "HSE06, HISS and r²SCAN"}, "the_electron's_capture_is": {"not inverted": "HSE06 and r²SCAN", "inverted": "DD-r²SCAN and HISS"}, "the_hole's_capture_is": {"not inverted": "HSE06, DD-r²SCAN, HISS and r²SCAN"}, "range_of_λ_among_the_hybrids_as_percent_of_its_mean": 7}, "atoms_in_HSE06": {"orbital_that_takes_the_carrier": "By Löwdin's projections at x = 0.43 and one k-point, which can make like atoms differ, it has 47% on N1 (mostly p), 24% on O1 (mostly p) and 9% on O2 (mostly p), and 1% on the half of the atoms that is furthest from the defect.", "bonds_and_near_distances_that_change_most_Å_from_+2_to_+1": ["O1–N1 1.439 → 2.615", "N1–Y1 3.388 → 2.616", "Hf3–O2 2.750 → 3.099", "Zr3–N1 3.276 → 2.986", "Zr2–O1 2.408 → 2.123", "Zr1–O1 2.222 → 2.042"], "columns": "atom | place at x = 0, in Å from the defect's middle | move to x = 1, in Å | moments at x = 0 and 1, in μB | Bader charges likewise", "nearest_atoms": ["N1 | -0.73 -0.60 1.17 | 0.28 0.12 -0.68 | 0.00 0.57 | -0.29 -0.59", "Y1 | 0.70 0.83 -1.54 | -0.04 -0.03 0.05 | 0.00 0.04 | 2.27 2.27", "O1 | -1.12 -0.35 2.54 | -0.09 0.24 0.44 | 0.00 0.03 | -0.93 -1.35", "O2 | -2.00 -0.82 0.51 | 0.24 0.05 -0.22 | 0.00 0.23 | -0.92 -0.83", "Hf1 | -1.80 1.20 1.08 | 0.08 -0.09 0.14 | 0.00 0.01 | 2.67 2.70", "O3 | 1.48 -1.03 -2.25 | 0.01 0.00 0.01 | 0.00 0.00 | -1.37 -1.38", "O4 | 2.04 1.84 -0.12 | 0.00 0.01 0.00 | 0.00 0.00 | -1.40 -1.40", "Hf2 | 1.00 -2.08 1.14 | 0.00 0.02 -0.06 | 0.00 0.04 | 2.74 2.74", "O5 | 2.25 1.87 -2.79 | -0.01 0.00 0.01 | 0.00 0.00 | -1.39 -1.39", "O6 | -0.52 2.24 -2.80 | 0.01 -0.02 0.02 | 0.00 0.00 | -1.40 -1.40", "O7 | -1.18 -0.24 -2.21 | 0.02 -0.05 -0.10 | 0.00 0.01 | -1.37 -1.36", "O8 | -0.61 2.19 -0.20 | -0.02 0.02 0.06 | 0.00 0.01 | -1.40 -1.39", "O9 | 2.42 -0.80 0.28 | 0.07 -0.02 0.01 | 0.00 0.00 | -1.40 -1.39", "O10 | -0.59 -2.89 -0.20 | -0.04 -0.09 -0.04 | 0.00 0.00 | -1.39 -1.38", "Zr1 | -2.08 -2.01 3.66 | 0.04 0.14 -0.04 | 0.00 0.01 | 2.75 2.75", "Zr2 | 0.67 0.82 3.64 | -0.07 -0.05 0.01 | 0.00 0.00 | 2.74 2.75", "Zr3 | -1.96 -1.95 -1.55 | 0.01 -0.03 -0.06 | 0.00 0.01 | 2.73 2.72", "Hf3 | -4.41 -1.96 1.17 | -0.06 -0.03 -0.01 | 0.00 0.00 | 2.77 2.75"]}, "curves_in_HSE06": {"columns": "x | Q in u½Å | the cell's energy in eV above its own minimum, of N_O–Y_Zr(+2) | of N_O–Y_Zr(+1). Brackets mark a point that the curve leaves out, as one charge's electrons are changing their state there or before it, and a dash one that wasn't obtained.", "points": ["-0.29 | -1.59 | 2.675 | –", "-0.23 | -1.28 | 1.455 | –", "-0.17 | -0.92 | 0.622 | –", "-0.13 | -0.71 | 0.336 | (3.843)", "0.00 | 0.00 | 0.000 | (3.350)", "0.14 | 0.79 | 0.209 | 2.781", "0.29 | 1.57 | 0.598 | 1.909", "0.43 | 2.36 | 0.981 | 1.177", "0.57 | 3.15 | 1.307 | 0.654", "0.71 | 3.94 | 1.584 | 0.293", "0.86 | 4.72 | 1.831 | 0.074", "1.00 | 5.51 | 2.077 | 0.000", "1.20 | 6.60 | 2.468 | 0.147", "1.40 | 7.69 | (3.016) | 0.615", "1.59 | 8.75 | – | 1.426", "1.78 | 9.78 | – | 2.641"]}, "host_crystal": {"primitive_cell_Å": ["0.0000 5.0511 0.0000", "-0.0077 0.0000 5.0781", "5.2654 0.0000 -0.0080"], "supercell_matrix": [[-2, 1, -1], [1, -2, -1], [-1, -2, 1]], "nearest_image_Å": 12.5, "means_over_directions_in_r²SCAN": {"optical_permittivity": 4.88, "static_permittivity": 23.6, "mean_longitudinal_optical_phonon_meV": 83}, "masses_of_one_band_and_valley_in_HSE06": {"electron": {"density_of_states": 1.8, "harmonic_mean": 1.8}, "hole": {"density_of_states": 2.5, "harmonic_mean": 1.7}}}, "notes_on_the_results": {"notes_with_values_in_HSE06_unless_they_name_another_method": ["In N_O–Y_Zr(+2), N has left its site.", "At the other charge's structure N_O–Y_Zr(+2) has a lower electronic state than the one whose values are given: by 0.26 eV in HSE06 (net spin 0 μB), 0.57 eV in DD-r²SCAN (net spin 2 μB), 0.38 eV in HISS (net spin 0 μB) and 0.33 eV in r²SCAN (net spin 2 μB).", "In HSE06, DD-r²SCAN, HISS and r²SCAN an atom moves by over 0.6 Å, so one straight vibration describes the change only roughly.", "In DD-r²SCAN the range of the electron's barrier includes an extension from a point at which two orbitals seem to mix, which tends to be too high.", "In DD-r²SCAN and HISS the carrier changes its orbital on the defect between the minima. The curves keep to one orbital, so barriers beyond that change are less sure."]}, "run_times": ["HSE06 relaxation and search for lower electronic states in our DFT code, 3 runs (144 atoms): 34 to 44 s each on one H100.", "HSE06 in our DFT code: both charges' relaxations, the points of both curves, and the searches for lower electronic states (144 atoms): 291 s on one H100.", "HSE06 relaxation of the perfect supercell, and band edges in the primitive cell, in our DFT code (144 atoms): 24 s on one H200.", "HSE06 electron–phonon couplings with the band edges in our DFT code (144 atoms): 156 s on one H100.", "DD-r²SCAN in our DFT code: both charges' relaxations, the points of both curves, and the searches for lower electronic states (144 atoms): 364 s on one H100.", "DD-r²SCAN relaxation of the perfect supercell, and band edges in the primitive cell, in our DFT code (144 atoms): 24 s on one H200.", "HISS in our DFT code: both charges' relaxations, the points of both curves, and the searches for lower electronic states (144 atoms): 378 s on one H100.", "HISS relaxation of the perfect supercell, and band edges in the primitive cell, in our DFT code (144 atoms): 34 s on one H200.", "r²SCAN in our DFT code: both charges' relaxations, the points of both curves, and the searches for lower electronic states (144 atoms): 1,471 s on 32 vCPUs (AMD EPYC 9755).", "r²SCAN relaxation of the perfect supercell, and band edges in the primitive cell, in our DFT code (144 atoms): 17 s on 32 vCPUs (AMD EPYC)."]}